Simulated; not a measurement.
{"formula": "CsK2Ho(PO4)2", "space_group": "P-3m1", "property": "point defect", "of": {"defect": "K vacancy"}, "method": {"name": "HSE06 supercell at one k-point, with the atoms held where r²SCAN left them after a search in PBEsol, and corrected for its size", "program": "VASP 6.6.1, with our DFT code for the band gap and the permittivities, and pydefect 0.10.1 for the correction", "known_error": "This sort of defect wasn't checked systematically, but donors' levels deeper than 0.1 eV were 0.3 eV from measured ones on average, and anion vacancies' 0.5 eV; it binds localised holes less deeply than our study in r²SCAN, by up to 2 eV in the widest gaps."}, "notes": ["Charges from +1 to −1 were calculated, in a supercell of 56 atoms whose images lie 9.8 Å apart. There, at one mean-value k-point, away from Γ, VASP relaxed six defect structures with PBEsol, and then, with r²SCAN, the best at each charge that the defect held. A relaxation stops, often at its first step in the second functional, once it is predicted to gain under 4 meV more in the first or 8 meV in the second, and that gain is counted. One that runs out of steps may have up to 50 meV left. The size correction (after Kumagai and Oba) uses a static permittivity of 8.0 to 8.7 by axis.", "The remaining notes are on the crystal's structure and ground state.", "Ho is calculated as trivalent, with its 4f electrons held in the core, so their moment and levels are left out. Its PAW file is pslibrary's, regenerated with an added f projector that was set by agreement with VASP.", "The gap in r²SCAN is usually too narrow, but the 4f levels that are left out, above all Pr's and Tb's, can really lie inside a wide gap, and make the real one narrower still."], "caution": "Some of these results are doubtful; see the notes after them.", "structure": {"cell": {"a": 5.651, "c": 7.955}, "sites": [["Cs", "1a", 0, 0, 0], ["K", "2d", "1/3", "2/3", 0.254], ["Ho", "1b", 0, 0, 0.5], ["P", "2d", "1/3", "2/3", 0.7313], ["O", "2d", "1/3", "2/3", 0.9214], ["O", "6i", 0.1849, 0.8151, 0.6624]], "relaxed_in": "r²SCAN", "starting_structure": "a measured one from the Crystallography Open Database"}, "values": {"host_band_gap_eV": 6.8, "stable_charges": [0, -1], "further_charges_may_be_stable": true, "transition_levels": [{"charges": "0/-1", "above_valence_band_eV": null, "below_conduction_band_eV": null}]}, "ground_state": {"method": "r²SCAN", "program": "our DFT code", "energy_above_hull_meV_per_atom": 0, "magnetic_order_without_4f_moments": "none"}, "notes_on_the_results": {"notes": ["VASP then ran HSE06 on two of the defect's structures and on the perfect cell, with the atoms held. Those are the states that were stable in r²SCAN or might become so, and the hybrid hasn't tested any other charge. The valence-band top is the perfect cell's highest level, moved by r²SCAN's step from its k-point to the true top, and the gap of 6.8 eV is HSE06's by our DFT code. The 4f electrons of Ho are held in the core, so any band edge, level or trapping that they would bring is left out.", "As the Fermi level rises through the gap, the defect's charge goes from 0 to −1. (0/−1) isn't settled: at a charge of 0, the study in r²SCAN, with self-interaction taken out, traps its hole, and the hybrid binds it less than that study does, and by under 0.6 eV if at all, on a structure from that study. It isn't known whether the defect can turn positive.", "Counting from the valence-band top, the study from r²SCAN's energies, in the same gap, has (0/−1) at 1.61 eV. That study's energy at a charge of 0 isn't plain r²SCAN's, whose self-interaction tends to spread a carrier. The trapped hole's energy is taken from its orbital, as calculated in the same structure without that carrier.", "At a charge of −1, its 7 nearest O (at first 2.65 to 2.91 Å away) move about 0.05 Å outwards.", "With self-interaction taken out, the study in r²SCAN traps a hole 1.61 eV from the valence-band top, at a charge of 0. Methods can differ by half an eV or more on such a carrier, even on one structure.", "These further numbers aren't settled. A state at a charge of 0 isn't counted, since a carrier is bound less than in r²SCAN with its self-interaction taken out. If it is counted, then by HSE06's own states, at 0 and −1, (0/−1) lies 0.58 eV above the valence-band top.", "No starting structure put a second hole into the first one's distortion, so a state with two may lie lower than any here, which would deepen its level or add one.", "HSE06 often makes so wide a gap too narrow, by a few tenths of an eV or, in the widest, by over 2 eV, so levels may lie further from one edge or both than is given, and one just inside the true gap may be missed."]}, "run_times": {"this_property": ["Our DFT code, r²SCAN single point (14 atoms, 48 k-points): 7 s on 4 vCPUs (AMD EPYC).", "Our DFT code, HSE06 single point with band energies (14 atoms, 36 k-points, bands at 1 k-point): 33 s on 16 vCPUs (AMD EPYC).", "Our DFT code, r²SCAN single point with band energies (14 atoms, 100 k-points, bands at 4 k-points): 12 s on 4 vCPUs (AMD EPYC).", "Our DFT code, r²SCAN DFPT Γ-point phonons, permittivity and Born charges with their ground state (14 atoms, 48 k-points): 2.5 min on 16 vCPUs (AMD EPYC).", "pydefect, finite-size charge corrections, 13 runs: 2 to 3 s each on 4 vCPUs, summing to 33 s.", "Its runs, timed or not, include those on the perfect crystal, and the semilocal search for the defect's structures."]}}